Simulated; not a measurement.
{"formula": "Rb2KCaBr5", "space_group": "Immm", "property": "band gap", "method": {"name": "HSE06, without phonons or spin–orbit coupling, but for the values that name the coupling", "program": "dft"}, "notes": ["Coordinates of k are in the reciprocal axes of the conventional cell."], "values": {"band_gap_eV": 4.85, "gap_type": "indirect, but nearly direct", "valence_top_at": "zone-boundary point k = (0, 0, 1)", "conduction_bottom_at": "Γ", "least_direct_gap_eV": 4.88, "least_direct_gap_at": "Γ", "band_gap_with_spin_orbit_eV": 4.82}, "structure": {"cell": {"a": 5.447, "b": 7.842, "c": 16.343}, "sites": [["Rb", "4i", 0, 0, 0.2946], ["K", "2b", 0, 0.5, 0.5], ["Ca", "2d", 0.5, 0, 0.5], ["Br", "2c", 0.5, 0.5, 0], ["Br", "8l", 0, 0.2457, 0.1262]], "relaxed_in": "r²SCAN+rVV10", "starting_structure": "a calculated one from the Alexandria database"}, "ground_state": {"method": "r²SCAN+rVV10", "program": "dft", "energy_above_hull_meV_per_atom": 77, "band_gap_eV": 4.22, "magnetic_order": "none"}, "notes_on_the_results": {"notes": ["The gap with spin–orbit coupling is HSE06's, less the 0.03 eV that the coupling takes from the gap in r²SCAN on this structure."], "on_the_method": {"known_error": "In our tests on ten ionic halides to which it gave 4 to 6 eV, HSE06 was 1.1 to 2.6 eV narrower than the measured band gap."}}, "run_times": {"this_property": ["HSE06 single point with band energies (9 atoms, 16 k-points, bands at 2 k-points): 13 s on 16 vCPUs (Intel Xeon).", "r²SCAN single point, 2 runs (9 atoms): 7 s (24 k-points) and 25 s (135 k-points) on 4 vCPUs (Intel Xeon).", "r²SCAN single point with band energies, 2 runs (9 atoms, 24 k-points): 11 s (bands at 8 k-points) and 15 s (bands at 46 k-points) on 4 vCPUs (Intel Xeon).", "r²SCAN+SOC single point with band energies (9 atoms, 24 k-points, with a search for the band edges over many further k-points): 19 s on 16 vCPUs (Intel Xeon).", "Together these used 12 vCPU-minutes.", "Of these, the runs added for a study of the band edges with spin–orbit coupling (methods run: r²SCAN, r²SCAN+SOC) used 8.9 vCPU-minutes.", "A calculation may also rest on runs that weren't added for it."]}}